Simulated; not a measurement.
{"formula": "HgP2", "space_group": "P4_32_12", "property": "point defect", "of": {"defect": "Ge on P's site", "site": ["P", "8b", 0.1892, 0.708, 0.4343]}, "method": {"name": "HSE06 supercell at one k-point, with the atoms held where r²SCAN left them after a search in PBEsol, and corrected for its size", "program": "VASP 6.6.1, with our DFT code for the band gap and the permittivities, and pydefect 0.10.1 for the correction"}, "notes": ["VASP then ran HSE06 on three of the defect's structures and on the perfect cell, with the atoms held. Those are the states that were stable in r²SCAN or might become so, and the hybrid hasn't tested any other charge. The valence-band top is the perfect cell's highest level, moved by r²SCAN's step from its k-point to the true top, and the gap of 1.8 eV is HSE06's by our DFT code. These values leave out spin–orbit coupling, which hardly changes the ground state's gap.", "Only the nearest neighbours are listed, so longer bonds may be left out.", "The remaining notes are on the crystal's structure and ground state.", "The gap in r²SCAN is typically 20 to 30% too narrow, by our tests."], "caution": "Some of these results are doubtful; see the notes after them.", "structure": {"cell": {"a": 5.291, "c": 19.747}, "sites": [["Hg", "8b", 0.1294, 0.3486, 0.2047], ["P", "8b", 0.0181, 0.0192, 0.6257], ["P", "8b", 0.1892, 0.708, 0.4343]], "relaxed_in": "r²SCAN", "starting_structure": "a guess, made by putting other elements into another crystal's structure, and relaxing or resizing it with learned potentials"}, "values": {"host_band_gap_eV": 1.82, "stable_charges": [0, -1], "further_charges_may_be_stable": true, "transition_levels": [{"charges": "0/-1", "above_valence_band_eV": 0.4, "below_conduction_band_eV": 1.42}]}, "ground_state": {"method": "r²SCAN", "program": "our DFT code", "energy_above_hull_meV_per_atom": 0, "magnetic_order": "none"}, "notes_on_the_results": {"notes": ["Charges from +1 to −1 were calculated, in a supercell of 96 atoms whose images lie 10.6 Å apart. There, at one mean-value k-point, away from Γ, VASP relaxed ten defect structures with PBEsol, and then, with r²SCAN, the best at each charge that the defect held. A relaxation stops, often at its first step in the second functional, once it is predicted to gain under 4 meV more in the first or 8 meV in the second, and that gain is counted. One that runs out of steps may have up to 50 meV left. The size correction (after Kumagai and Oba) uses a static permittivity of 15.4 to 15.8 by axis. Of two sites it is on the one that is lowest at a charge of −1, by 0.08 eV in PBEsol. Its other charges were started only there, and on another site its levels may differ.", "A charge of +1 isn't counted, since its last carriers may belong to the host, and stay near the defect only in so small a cell. But it may be a real state of the defect.", "As the Fermi level rises through the gap, the defect's charge seems to go from +1 to 0, then −1. (+1/0) isn't settled, and came out 0.13 eV above the valence-band top and 1.68 eV below the conduction-band bottom. (0/−1) lies 0.40 eV above the valence-band top and 1.42 eV below the conduction-band bottom.", "Counting from the valence-band top, the study from r²SCAN's energies, in the same gap, has (0/−1) at 0.45 eV.", "At a charge of −1, it has 2 P at 2.32 Å and 2 Hg at 2.50 Å, where P had 2 P at 2.17 to 2.21 Å and 2 Hg at 2.51 to 2.57 Å. At a charge of 0, with one unpaired electron and 40% of the atoms' spin on one Ge and one Hg, it has 2 P at 2.32 Å and 2 Hg at 2.59 Å, where P had 2 P at 2.17 to 2.21 Å and 2 Hg at 2.51 to 2.57 Å. At a charge of +1, it has 2 P at 2.31 Å and 2 Hg at 2.62 to 2.69 Å, where P had 2 P at 2.17 to 2.21 Å and 2 Hg at 2.51 to 2.57 Å.", "Another form of this crystal is 3 meV per atom lower, so this one may be unstable to a distortion that this supercell can't hold."], "on_the_method": {"known_error": "Only two deep acceptors' levels were checked, which were 0.06 and 0.13 eV deeper than measured."}}, "run_times": {"this_property": ["Our DFT code, r²SCAN single point (24 atoms, 18 k-points): 10 s on 4 vCPUs (AMD EPYC).", "Our DFT code, HSE06 single point with band energies (24 atoms, 36 k-points, bands at 2 k-points): 2.8 min on 32 vCPUs (Intel Xeon).", "Our DFT code, r²SCAN single point with band energies (24 atoms, 36 k-points, bands at 4 k-points): 19 s on 4 vCPUs (AMD EPYC).", "Our DFT code, r²SCAN DFPT Γ-point phonons, permittivity and Born charges with their ground state (24 atoms, 50 k-points, further k-points of its own for the field's response): 3.1 min on 16 vCPUs (AMD EPYC).", "pydefect, finite-size charge corrections, 11 runs: 2 to 3 s each on 4 vCPUs, summing to 25 s.", "Its runs, timed or not, include those on the perfect crystal, and the semilocal search for the defect's structures."]}}